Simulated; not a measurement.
{"formula": "TiCl3", "space_group": "C2/c", "property": "one free layer's structure and bands, and the energy to peel it off the crystal", "method": {"name": "r²SCAN+U+rVV10 (U = 1.4 eV on Ti), with HSE06 for the gap that is marked so", "program": "dft", "known_error": "Layers with moments or a Hubbard U are all but untested against measurement, and in our tests of r²SCAN+rVV10 on others its exfoliation energies lay within the wide scatter of measurements for three crystals and 35% under the one measurement for a fourth, the gaps of 11 monolayers were on average a fifth narrower than tunnelling spectra give on a substrate (which itself narrows them), and the ionisation energies of three dichalcogenides were within 0.15 eV of the usual values on a substrate, so that with the narrow gaps their affinities came out 0.4 to 0.6 eV too large, while wide-gap BN's ionisation energy was 1.5 eV too small. Those tests were all without HSE06."}, "notes": ["The gap is called direct or indirect in the zone of the layer's magnetic cell.", "Here k is in the reciprocal vectors of the layer's cell.", "The layer's gap and levels depend on the Hubbard U, and on the program: in our tests on three such layers, two programs' gaps differed by 0.03 to 0.5 eV.", "The layer's values leave out spin–orbit coupling.", "The free layer keeps the order of spins that it has within the crystal, and no other was tried.", "The crystal's spins or orbitals distort it. The bulk structure given here averages that out, but the layer keeps it, and its strain and contacts are counted from the distorted crystal.", "The shortest contact between the crystal's layers is Cl–Cl.", "The layer was relaxed with about 14 Å of vacuum between its images, keeping its symmetry, and wasn't tested for distortions or unstable vibrations. Its cell is converged to about 0.3% by its stress, with any steps made between relaxations in fixed cells.", "The space group and the ground state are the bulk crystal's, as are the sizes of the errors in the later notes, though their warnings about the method hold for the layer too.", "The remaining notes are on the crystal's structure and ground state.", "In our tests on five chlorides and bromides, the gap in r²SCAN with a U was up to 1.5 eV too narrow.", "r²SCAN+U+rVV10 can choose the wrong magnetic order, or give one to a crystal that really has none.", "A U can give moments to a compound with one d electron that really has none, as it does the metal SrVO₃, and VO₂, whose ions really pair."], "caution": "Some of these results are doubtful; see the notes after them.", "values": {"exfoliation_energy_meV_per_Å2": 11.8, "exfoliation_energy_meV_per_atom": 49, "layer_band_gap_eV": 1.71, "layer_gap_is_direct": null, "layer_least_direct_gap_eV": 1.72, "layer_least_direct_gap_at": "Γ", "layer_band_gap_hse06_eV": 2.62, "layer_ionisation_energy_eV": 6.61, "layer_electron_affinity_eV": 4.9, "layer_magnetic_order": "antiferromagnetic", "layer_thickness_between_outermost_nuclei_Å": 2.82, "layer_strain_when_freed_percent": {"least": 0.1, "greatest": 0.4}, "layer_spacing_in_the_crystal_Å": 5.81, "shortest_contact_between_layers_Å": 3.62}, "structure": {"free_layer": {"layer_group_in_its_standard_setting": "p-1", "cell": {"a": 10.695, "b": 12.511, "gamma": 91.31}, "columns": ["element", "x", "y", "height_Å", "moment_within_its_sphere_μB"], "atoms": [["Ti", 0.0818, 0.1279, -0.003, -0.83], ["Ti", 0.0818, 0.6279, -0.003, 0.83], ["Ti", 0.42, 0.1206, -0.002, -0.82], ["Ti", 0.42, 0.6206, -0.002, 0.82], ["Ti", 0.58, 0.3794, 0.002, -0.82], ["Ti", 0.58, 0.8794, 0.002, 0.82], ["Ti", 0.9183, 0.3721, 0.002, -0.83], ["Ti", 0.9183, 0.8721, 0.002, 0.83], ["Cl", 0.4256, 0.4628, -1.411, 0.0], ["Cl", 0.4256, 0.9628, -1.411, 0.0], ["Cl", 0.068, 0.4622, -1.389, 0.02], ["Cl", 0.068, 0.9622, -1.389, -0.02], ["Cl", 0.9263, 0.2131, -1.386, 0.0], ["Cl", 0.9263, 0.7131, -1.386, 0.0], ["Cl", 0.2474, 0.1949, -1.383, 0.01], ["Cl", 0.2474, 0.6949, -1.383, -0.01], ["Cl", 0.7459, 0.4458, -1.383, 0.01], ["Cl", 0.7459, 0.9458, -1.383, -0.01], ["Cl", 0.5692, 0.2124, -1.378, 0.01], ["Cl", 0.5692, 0.7124, -1.378, -0.01], ["Cl", 0.4308, 0.2876, 1.379, 0.01], ["Cl", 0.4308, 0.7876, 1.379, -0.01], ["Cl", 0.2541, 0.0542, 1.383, 0.01], ["Cl", 0.2541, 0.5542, 1.383, -0.01], ["Cl", 0.7526, 0.3051, 1.384, 0.01], ["Cl", 0.7526, 0.8051, 1.384, -0.01], ["Cl", 0.0737, 0.2869, 1.386, 0.0], ["Cl", 0.0737, 0.7869, 1.386, 0.0], ["Cl", 0.932, 0.0378, 1.39, 0.02], ["Cl", 0.932, 0.5378, 1.39, -0.02], ["Cl", 0.5745, 0.0372, 1.411, 0.0], ["Cl", 0.5745, 0.5372, 1.411, 0.0]], "relaxed_in": "r²SCAN+U+rVV10 (U = 1.4 eV on Ti)"}, "bulk_crystal": {"cell": {"a": 6.11, "b": 10.896, "c": 11.623, "beta": 90.52}, "sites": [["Ti", "4e", 0, 0.0054, 0.25], ["Ti", "4e", 0, 0.3287, 0.25], ["Cl", "8f", 0.1484, 0.1672, 0.1302], ["Cl", "8f", 0.1815, 0.156, 0.6311], ["Cl", "8f", 0.1811, 0.5099, 0.6313]], "relaxed_in": "r²SCAN+U+rVV10 (U = 1.4 eV on Ti)", "starting_structure": "a measured one from the Crystallography Open Database"}}, "ground_state": {"method": "r²SCAN+U+rVV10", "program": "dft", "energy_above_hull_meV_per_atom": 0, "magnetic_order": "antiferromagnetic"}, "notes_on_the_results": {"notes": ["The layer's gap comes out indirect, with its valence top at k = (0.5, −0.5) and its conduction bottom at Γ, but by under 0.1 eV, too little for the method to settle.", "In HSE06, by the DFT code, at the same positions and without spin–orbit coupling, the layer's gap is 2.62 eV. The crystal's gap in HSE06 is 2.56 eV.", "The cell given is the layer's magnetic one, with 2 times the area of its chemical cell.", "Its electrons with a Hubbard U keep the orbitals that they fill in the crystal.", "The remaining notes are on the crystal's structure and ground state.", "In its magnetic order, a distortion shifts atoms by up to 0.01 Å, which is averaged out in the structure that is given."]}, "run_times": {"this_property": ["r²SCAN+U+rVV10 single point, 15 runs (spin-polarised): from 53 s to 2.2 min (both of those: 64 atoms, 18 k-points) on 16 vCPUs (AMD EPYC), summing to 21 min.", "r²SCAN+U+rVV10 relaxation in a fixed cell, 5 runs (32 atoms, 6 k-points, spin-polarised, cell with vacuum): from 1.8 min (5 steps) to 2.1 min (6 steps) on 16 vCPUs (AMD EPYC), summing to 9.4 min.", "r²SCAN+U+rVV10 single point with band energies, 2 runs (32 atoms, 6 k-points, spin-polarised, cell with vacuum): 2.7 min (bands at 27 k-points) and 5.2 min (bands at 58 k-points) on 16 vCPUs (AMD EPYC).", "HSE06 single point with band energies, 2 runs (spin-polarised): 2.4 min (32 atoms, 2 k-points, bands at 2 k-points, cell with vacuum) and 3.5 min (64 atoms, 4 k-points, bands at 1 k-point) on 32 vCPUs (AMD EPYC).", "Together these used 13 vCPU-hours."]}}